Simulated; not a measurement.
{"formula": "K3NaNp2Te6", "space_group": "C2/m", "property": "a calculation that gave no result", "of": {"calculation": "a calculation of field gradients", "settings": {"element": "Na", "spin_orbit": false}}, "method": {"name": "a calculation of field gradients, for the crystal as relaxed in r²SCAN+rVV10", "program": "dft"}, "notes": ["The remaining notes are on the crystal's structure and ground state.", "A partly filled 5f shell has several states in r²SCAN, and a calculation can end in one that is up to 0.1 eV per atom above the lowest, with another gap and another ranking of the magnetic orders.", "The ground state's moments on neptunium are the spins alone, without the orbital moments that spin–orbit coupling brings. The real moments on neptunium, and their order, may be quite different, or they may vanish.", "With moments on an open 5f shell, the gap in r²SCAN+rVV10 was typically one to two thirds of HSE06's in our tests, both without spin–orbit coupling, which may narrow them.", "With spin–orbit coupling a gap in r²SCAN+rVV10 is usually too narrow, so it needn't be nearer the real one than the gap without.", "r²SCAN+rVV10 can choose the wrong magnetic order, or give one to a crystal that really has none."], "caution": "The crystal's structure or ground state is in some doubt; see the notes after the results.", "structure": {"cell": {"a": 7.874, "b": 13.629, "c": 8.445, "beta": 108.02}, "sites": [["K", "2a", 0, 0, 0], ["K", "4g", 0, 0.3417, 0], ["Na", "2d", 0, 0.5, 0.5], ["Np", "4h", 0, 0.1677, 0.5], ["Te", "4i", 0.2186, 0, 0.7088], ["Te", "8j", 0.2476, 0.3237, 0.7132]], "relaxed_in": "r²SCAN+rVV10", "starting_structure": "a calculated one from the Alexandria database"}, "ground_state": {"method": "r²SCAN+rVV10", "program": "dft", "energy_above_hull_meV_per_atom": 0, "magnetic_order": "antiferromagnetic"}, "notes_on_the_results": {"notes": ["The electrons settled in another state when they were calculated again.", "The remaining notes are on the crystal's structure and ground state.", "The ground state's band edges weren't searched for again with spin–orbit coupling, so its gap with that may be too wide."]}, "run_times": {"this_calculation": ["r²SCAN+rVV10 single point with electric field gradients, 2 runs (24 atoms, 48 k-points, spin-polarised): 11 to 22 min each on 16 vCPUs (AMD EPYC)."]}}